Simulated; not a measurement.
{"formula": "Li2PuSbS4", "space_group": "P2/m", "property": "band gap", "method": {"name": "HSE06, without phonons or spin–orbit coupling", "program": "dft", "known_error": "We have no test on such magnets, and in our tests on four magnetic dioxides of actinides HSE06 missed the measured gap by 0.3 eV on average."}, "notes": ["Whether the gap is direct is judged in the zone of the magnetic cell, which is 4 times as large as the crystal's primitive cell and folds its bands.", "Spin–orbit coupling, which is left out, splits a partly filled f shell, and may change this gap markedly.", "The remaining notes are on the crystal's structure and ground state.", "A partly filled 5f shell has several states in r²SCAN, and a calculation can end in one that is up to 0.1 eV per atom above the lowest, with another gap and another ranking of the magnetic orders.", "r²SCAN puts the filled 5f levels of plutonium too high and the empty ones too low, so the real gap may be much wider than r²SCAN's.", "r²SCAN can choose the wrong magnetic order, or give one to a crystal that really has none."], "caution": "The crystal's structure or ground state is in some doubt; see the notes after the results.", "structure": {"cell": {"a": 6.599, "b": 3.963, "c": 6.878, "beta": 110.62}, "sites": [["Li", "1a", 0, 0, 0], ["Li", "1f", 0, 0.5, 0.5], ["Pu", "1e", 0.5, 0.5, 0], ["Sb", "1g", 0.5, 0, 0.5], ["S", "2m", 0.2462, 0, 0.7438], ["S", "2n", 0.2464, 0.5, 0.25]], "relaxed_in": "r²SCAN", "starting_structure": "a calculated one from the Alexandria database"}, "values": {"band_gap_eV": 1.68, "gap_type": "direct", "least_direct_gap_eV": 1.68, "band_gap_with_spin_orbit_eV": null}, "ground_state": {"method": "r²SCAN", "program": "dft", "energy_above_hull_meV_per_atom": 40, "band_gap_eV": 0.79, "band_gap_with_spin_orbit_eV": 0.69, "magnetic_order": "antiferromagnetic"}, "notes_on_the_results": {"notes": ["HSE06 with spin–orbit coupling isn't set up here for magnets. The change that the coupling makes in r²SCAN would leave a gap of 1.58 eV, but what it does to this partly filled shell there needn't hold in HSE06.", "The remaining notes are on the crystal's structure and ground state.", "The ground state's moments on plutonium are the spins alone, without the orbital moments that spin–orbit coupling brings. The real moments on plutonium, and their order, may be quite different, or they may vanish."]}, "run_times": {"this_property": ["HSE06 single point with band energies, 2 runs (32 atoms, 12 k-points, bands at 6 k-points, spin-polarised): 20 to 24 min each on 32 vCPUs (Intel Xeon).", "PBEsol+U single point, 2 runs (32 atoms, 6 k-points, spin-polarised): 35 s to 11 min each on 4 vCPUs (Intel Xeon).", "PBEsol+U search for the lowest filling of the orbitals (32 atoms, 6 k-points, spin-polarised, light settings): 20 min on 4 vCPUs (Intel Xeon).", "Together these used 26 vCPU-hours."]}}